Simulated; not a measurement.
{"formula": "LiLuCuAl", "space_group": "F-43m", "property": "orbital make-up of the electronic states", "method": {"name": "r²SCAN, with Löwdin's projections of the states", "program": "our DFT code", "known_error": "In our tests on 61 crystals, our DFT code and VASP agreed within 0.05 eV on a centre and 1 point on a share nine times in ten, but another choice of orbitals often changes a share by 10 to 60% of itself, and typically moves a centre by 0.1 eV, or by 0.3 for an early metal's d and 0.7 for a metal's p."}, "notes": ["Our DFT code projects the states on free atoms' orbitals, made orthogonal by Löwdin's method, and our own script averages over energy, so counts and shares are approximate.", "A shell's centre is the mean energy of the middle 80% of its filled states, over all its element's atoms, and its marks are the means around their 10% and 90% points. Its count includes its share of the bonds, so a formally empty shell has one too.", "Energies are from the Fermi level, and states are counted down to −12 eV, or −17 for Lu 5d and Al 3p. A shell may have gaps between its marks, so its centre is a mean and needn't be a level. Weight in a distant band can pull a mark far out, and the centre too.", "Densities of states are of both spins, and are converged to about 5%, except beside narrow peaks and in dips. Those at the Fermi level are averaged over about 0.1 eV, so beside a steep edge they take in its tail.", "The rest of the states lies in shells that aren't named, such as most elements' outer s, or in no orbital, as between the atoms. Most metals' empty p shells aren't projected on, so their neighbours' counts and shares take in part of that weight.", "The d shell of Lu is wide enough to take in part of the neighbours' states, so its weight in the filled states and at the Fermi level can be too high.", "r²SCAN puts Lu's filled 4f levels too high, so their centre is too shallow.", "These states are calculated without spin–orbit coupling, which would split Lu 4f."], "caution": "The crystal's structure or ground state is in some doubt; see the notes after the results.", "structure": {"cell": {"a": 6.363}, "sites": [["Li", "4a", 0, 0, 0], ["Lu", "4c", 0.25, 0.25, 0.25], ["Cu", "4b", 0.5, 0.5, 0.5], ["Al", "4d", 0.75, 0.75, 0.75]], "relaxed_in": "r²SCAN", "starting_structure": "a calculated one from the Open Quantum Materials Database"}, "values": {"filled_shells": {"Lu 5d": {"electrons_per_atom": 2.6, "centre_eV": -2.12, "lower_mark_eV": -5.3, "upper_mark_eV": -0.4}, "Lu 4f": {"electrons_per_atom": 14.0, "centre_eV": -4.73, "lower_mark_eV": -4.8, "upper_mark_eV": -4.7}, "Cu 3d": {"electrons_per_atom": 9.6, "centre_eV": -3.44, "lower_mark_eV": -3.9, "upper_mark_eV": -2.9}, "Al 3p": {"electrons_per_atom": 2.8, "centre_eV": -2.14, "lower_mark_eV": -4.7, "upper_mark_eV": -0.7}}, "states_at_the_fermi_level_per_eV_per_atom": 0.11, "mean_states_per_eV_per_atom_in_ranges_from_the_fermi_level": {"−1.5 to 0 eV": 0.52, "−0.3 to 0 eV": 0.16, "0 to 0.3 eV": 0.1, "0 to 1.5 eV": 0.24}, "shares_at_the_fermi_level_percent": {"Lu 5d": 63, "Al 3p": 17, "Cu 3d": 8, "the rest": 12}, "states_at_the_fermi_level_per_eV_per_atom_of_its_element": {"Lu 5d": 0.28, "Lu 4f": 0.0, "Cu 3d": 0.036, "Al 3p": 0.077}}, "ground_state": {"method": "r²SCAN", "program": "our DFT code", "energy_above_hull_meV_per_atom": 18, "magnetic_order": "none"}, "notes_on_the_results": {"notes": ["Within 1.5 eV of the Fermi level the density of states, per eV and atom and averaged over about 0.1 eV, is highest (1.05) at −0.90 eV. It stays above half of that from −1.23 to −0.58 eV. Within 1.5 eV of the Fermi level it is lowest (0.087) at +0.05 eV.", "The remaining notes are on the crystal's structure and ground state.", "The ground state's bands, in r²SCAN, touch or overlap only slightly, and that functional can close a real gap."]}, "run_times": {"this_property": ["Our DFT code, r²SCAN single point with density of states (4 atoms, 10×10×10 k-mesh, 18×18×18 k-mesh for the density of states): 30 s on 4 vCPUs (Intel Xeon)."]}}